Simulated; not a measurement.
{"formula": "Nb2Cu3Zn", "space_group": "P6_3/mmc", "property": "relaxed structure and formation energy", "method": {"name": "r²SCAN", "program": "dft", "known_error": "On alloys and other crystals with few anions or none in our tests, it missed measured formation enthalpies by 0.05 eV per atom and volumes by 1.5% on average. Its competing phases and elements may have used any of our builds. Put on one zero, their energies agreed within 0.13 meV per atom in nine of ten, but about one magnetic run in fifty ended in another state."}, "notes": ["A learned potential took the relaxation's first steps, and DFT finished it. No distortion of lower symmetry was looked for, except any that an order of spins or orbitals brings, so the crystal may be unstable against one.", "The hull is built from a list of measured and predicted phases of these elements, in the same method. Most of those were relaxed by a learned potential and then loosely by DFT, which in a few left the potential's cell as it was.", "In our tests the cohesive energies of 22 transition metals missed by 0.4 eV per atom on average, and a compound carries its elements' errors in proportion.", "The states at the Fermi level are averaged over about 0.1 eV.", "The formation energy is relative to bcc Nb, fcc Cu and hcp Zn.", "Our list of phases has no other structure of this formula, so none was compared.", "r²SCAN can give a metal moments that are too large, or that the real one lacks, and can choose the wrong order."], "values": {"formation_energy_eV_per_atom": -0.009, "energy_above_hull_meV_per_atom": 65, "cohesive_energy_eV_per_atom": 4.35, "band_gap_eV": 0.0, "states_at_fermi_level_per_eV_per_atom": 0.73, "unenhanced_sommerfeld_coefficient_mJ_per_K2_per_mol_of_atoms": 1.71, "density_g_per_cm3": 8.79, "volume_Å3_per_atom": 13.91, "magnetic_order": "ferromagnetic", "kind_of_order_is_decided_in_this_method": true, "net_moment_μB_per_formula_unit": 2.26, "dimensions_of_bonding": 3, "is_polar": false, "nearest_neighbours_Å": {"Cu–Cu": 2.42, "Cu–Zn": 2.45, "Nb–Cu": 2.83}, "neighbours": {"Nb": "9 Cu (3 at 2.83 and 6 at 2.88 Å), 3 Zn at 2.90 Å and 4 Nb (1 at 2.96 and 3 at 3.02 Å)", "Cu": "4 Cu (2 at 2.42 and 2 at 2.53 Å), 2 Zn at 2.45 Å and 6 Nb (2 at 2.83 and 4 at 2.88 Å) [icosahedron]", "Zn": "6 Cu at 2.45 Å and 6 Nb at 2.90 Å [icosahedron]"}, "shortest_distances_of_other_pairs_Å": {"Zn–Zn": 3.94}, "lowest_mixture_of_other_formulas": [{"formula": "NbCu2", "space_group": "P6/mmm", "share_of_atoms": 0.571, "formation_energy_eV_per_atom": -0.02, "structure_is_by_analogy": true}, {"formula": "Nb6Zn7", "space_group": "R-3m", "share_of_atoms": 0.309, "formation_energy_eV_per_atom": -0.204, "structure_is_from": "the Materials Project"}, {"formula": "Cu", "share_of_atoms": 0.119}], "energy_above_that_mixture_meV_per_atom": 65}, "structure": {"cell": {"a": 4.946, "c": 7.881}, "sites": [["Nb", "4f", "1/3", "2/3", 0.0624], ["Cu", "6h", 0.8294, 0.6588, 0.25], ["Zn", "2a", 0, 0, 0]], "relaxed_in": "r²SCAN", "before_relaxation": {"source": "a calculated one from the Alexandria database", "space_group": "P6_3/mmc", "cell": {"a": 4.989, "c": 7.96}, "sites": [["Nb", "4f", "1/3", "2/3", 0.0594], ["Cu", "6h", 0.8294, 0.6588, 0.25], ["Zn", "2a", 0, 0, 0]]}}, "run_times": {"relaxation_and_ground_state": ["The learned potential PET-MAD, first guess at the structure, which DFT may not use (12 atoms): 10 s on 4 vCPUs (AMD EPYC).", "r²SCAN single point, 7 runs (12 atoms): from 11 s (245 k-points, light settings) to 38 s (245 k-points, spin-polarised, light settings) on 4 vCPUs (Intel Xeon), summing to 2.6 min.", "r²SCAN single point, 8 runs (spin-polarised): from 13 s (12 atoms, 700 k-points) to 91 s (48 atoms, 60 k-points, light settings) on 16 vCPUs, summing to 5.8 min.", "r²SCAN relaxation, 2 runs (spin-polarised, 5 steps): 14 s (12 atoms, 320 k-points) and 45 s (24 atoms, 128 k-points) on 16 vCPUs (Intel Xeon).", "r²SCAN single point (12 atoms, 245 k-points, spin-polarised, light settings): 1.7 min on 4 vCPUs (Intel Xeon).", "r²SCAN single point with band energies (12 atoms, 700 k-points, bands at 129 k-points, spin-polarised): 24 s on 16 vCPUs (Intel Xeon).", "Together these used 2.2 vCPU-hours."]}}